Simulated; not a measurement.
{"formula": "Y5Pt2O12", "space_group": "C2/m", "property": "magnetic moments under pressure", "method": {"name": "r²SCAN, from cells of slightly less and more volume with the shape and atoms relaxed, at 0 K", "program": "dft", "known_error": "In our tests of r²SCAN on three strongly magnetic metals, the net moment's fall with pressure was within 12% of the measured one in two of them, but three times too small in YFe₂, and in 29 crystals whose d ln m/d ln V was 1 or more, another meta-GGA found no magnetic order in half, and typically differed by a factor of two in the rest."}, "notes": ["The values leave out spin–orbit coupling.", "The remaining notes are on the crystal's structure and ground state.", "Without a U, r²SCAN can turn an insulating oxide or halide with moments into a metal.", "r²SCAN can give a metal moments that are too large, or that the real one lacks, and can choose the wrong order."], "caution": "The crystal's structure or ground state is in some doubt; see the notes after the results.", "structure": {"cell": {"a": 12.388, "b": 5.925, "c": 7.18, "beta": 107.06}, "sites": [["Y", "2a", 0, 0, 0], ["Y", "4i", 0.2991, 0, 0.1391], ["Y", "4i", 0.3058, 0, 0.6666], ["Pt", "4h", 0, 0.2479, 0.5], ["O", "4i", 0.0003, 0, 0.3179], ["O", "4i", 0.4997, 0, 0.3128], ["O", "8j", 0.1514, 0.249, 0.0726], ["O", "8j", 0.1671, 0.2636, 0.5857]], "relaxed_in": "r²SCAN", "starting_structure": "a calculated one from the Alexandria database"}, "values": {"log_moment_slope_with_log_volume": 0.06, "hydrostatic_bulk_modulus_GPa": 161}, "ground_state": {"method": "r²SCAN", "program": "dft", "energy_above_hull_meV_per_atom": 33, "magnetic_order": "ferromagnetic", "kind_of_order_is_decided_in_this_method": false}, "notes_on_the_results": {"notes": ["With 2% less and more volume (steps of 0.02 in ln V), and the shape and atoms relaxed, in the same magnetic order, the pressure changes by +3.36 and −3.08 GPa, which is a bulk modulus of 161 GPa. Each 1% of volume changes a by 0.30%, b by 0.30% and c by 0.40%, and the angles too.", "The integral of the spin density's size, which is 0.06 μB per atom, changes by −0.12% when squeezed and by +0.12% when stretched, so d ln m/d ln V is 0.06. The net moment doesn't change.", "The remaining notes are on the crystal's structure and ground state.", "The magnetic order is undecided, since the lowest states are too close to rank with confidence.", "Spin–orbit coupling takes the ground state's density of states at the Fermi level from 0.29 to 0.42 per eV per atom."]}, "run_times": {"this_property": ["r²SCAN relaxation in a fixed cell, 7 runs (19 atoms, 392 k-points, spin-polarised): from 40 s (1 step) to 1.7 min (5 steps) on 16 vCPUs (AMD EPYC), summing to 8.9 min."]}}